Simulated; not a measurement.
{"formula": "ScZr12In3", "space_group": "P4/mmm", "property": "optical response and colour of a metal", "method": {"name": "r²SCAN", "program": "dft", "known_error": "In our tests on 21 metals, its reflectance near 633 nm missed the measured one by 4 percentage points in the median, but by 19 to 28 in copper, TiN and AuAl₂, and in an earlier test by 38 in VN."}, "notes": ["The spectrum is that of independent particles, without local fields or spin–orbit coupling. The free electrons' damping isn't calculated, but taken as 0.1 eV. The transitions between bands are smeared by 0.1 eV, and their lifetimes, which would smooth peaks and dips, are left out.", "A reflectance is a flat surface's at normal incidence, and the colour is that of its mirror reflection in daylight. They and ε are means over polarisations. The film is free-standing and has that mean ε, and the sunlight is AM1.5G. The sphere is far smaller than the wavelength, and a value for a range is a mean over photon energy.", "The lowest plasmon is taken as the first energy at which ε₁ rises through zero with an ε₂ under 2, or under 5 if that zero is sharp. The strongest peak of energy loss can lie far higher. Over 8 eV ε₁ often grazes zero, so the plasmon can be many eV wide, and another zero could have counted. Its energy hasn't been tested against measurement."], "values": {"unscreened_plasma_energy_of_free_electrons_eV": 2.68, "least_unscreened_plasma_energy_over_polarisations_eV": 2.34, "polarisation_of_plasmon_and_onset": "across c", "lowest_plasmon_eV": 15.78, "interband_onset_eV": null, "reflectance_percent": {"450 nm": 53, "550 nm": 56, "633 nm": 60, "650 nm": 60}, "permittivity_at_633_nm": {"ε1": -5.0, "ε2": 22}, "interband_ε2": {"0.5 eV": 80, "0.75 eV": 72, "1 eV": 49, "1.25 eV": 40, "1.5 eV": 31, "2 eV": 21, "3 eV": 14, "5 eV": 6.7}, "plasmonic_quality_−ε1/ε2_at_633_nm": 0.23, "colour_CIELAB": {"L*": 80, "a*": 2, "b*": 3, "C*": 4}, "sunlight_absorbed_by_an_opaque_piece_percent": 38, "daylight_through_a_10_nm_film_percent": 23, "width_of_hyperbolic_range_eV": 0.0, "absorption_of_a_small_sphere_in_water_um2_per_um3": {"400 to 700 nm": 15, "700 to 1350 nm": 4.3}, "mean_interband_ε2_from_800_to_2500_nm": 53}, "structure": {"cell": {"a": 4.483, "c": 18.012}, "sites": [["Sc", "1a", 0, 0, 0], ["Zr", "1c", 0.5, 0.5, 0], ["Zr", "1d", 0.5, 0.5, 0.5], ["Zr", "2h", 0.5, 0.5, 0.2546], ["Zr", "4i", 0, 0.5, 0.1275], ["Zr", "4i", 0, 0.5, 0.3766], ["In", "1b", 0, 0, 0.5], ["In", "2g", 0, 0, 0.2523]], "relaxed_in": "r²SCAN", "starting_structure": "a calculated one from the Alexandria database"}, "ground_state": {"method": "r²SCAN", "program": "dft", "energy_above_hull_meV_per_atom": 29, "magnetic_order": "none"}, "notes_on_the_results": {"notes": ["The free electrons' plasma energy is 2.68 eV (2.8 across c and 2.3 along c). The plasmon is given for light polarised across c, where the crystal conducts best. That polarisation's ε₁ first rises through zero at 0.45 eV, but with an ε₂ of 86 that is too damped to count as a plasmon. The lowest zero that is sharp, or has little loss, is the plasmon at 15.78 eV.", "Up to 8 eV, the mean ε₂ of the transitions between bands has a local peak of 8.0 at 6.9 eV. For light polarised across c, the ε₂ of the transitions between bands is already over 1 at 0.3 eV, the lowest energy that is looked at, so no onset is given. A clear window, in which it stays under 1 just above the plasmon, is looked for only where the plasmon lies under 5 eV.", "The absorption of a small sphere of it in water has no strong, clear peak between 0.5 and 5 eV, but rises to 78 μm² per μm³ by 5 eV. The sphere's plasmon needs ε₁ near −3.5 and a small ε₂.", "From 0.45 eV to 0.73 eV, ε₁ is negative for one polarisation and positive for another. But to count as hyperbolic it has to be larger in size than ε₂ in both, and no such range is 0.05 eV wide. Within that stretch it comes nearest at 0.49 eV, where ε is 4.9 + 83i across c and −4.9 + 91i along c."]}, "run_times": {"this_property": ["r²SCAN single point with independent-particle optics (16 atoms, 196 k-points, 98-point k-mesh for the optics, 265 bands, k·p interpolation between the k-points): 2.7 min on 4 vCPUs (AMD EPYC)."]}}